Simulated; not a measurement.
{"formula": "Ca2GeO4", "space_group": "Fddd", "property": "infrared spectrum", "method": {"name": "r²SCAN, from the harmonic vibrations at Γ and the Born charges", "program": "dft", "known_error": "In our tests of r²SCAN on 200 measured infrared and Raman lines of 41 crystals, half of the frequencies were within 1.6% and nine in ten within 7%, soft ones worst, but no intensity was compared with a measurement."}, "notes": ["By symmetry, the optical modes are 4Ag + 6B1g + 5B2g + 6B3g, seen in Raman spectra alone; 5B1u + 4B2u + 5B3u, seen in infrared spectra alone; and 4Au, seen in neither.", "Only a few kinds of bond are examined in naming a mode's motion, so it may also stretch others.", "The lines are at their harmonic, transverse frequencies. Stability away from Γ wasn't calculated. Intensities are areas, averaged over directions and for a mole of the formula as it's written. A relative one has the largest as 100, and is null where symmetry forbids the line. Brackets give the direction of the field that is absorbed. Only the main shares of the kinetic energy are given.", "The remaining notes are on the crystal's structure and ground state.", "The gap in r²SCAN is typically 20 to 30% too narrow, by our tests."], "values": {"infrared_active_lines": 14, "strongest_line_cm-1": 374, "its_intensity_km_per_mol": 791, "total_intensity_km_per_mol": 3939, "highest_polar_longitudinal_frequency_cm-1": 794, "lines": [{"frequency_cm-1": 99, "symmetry": "B2g", "relative_intensity": null, "raman_active": true, "kinetic_energy": "Ge 40%, Ca 38%, O 21%", "motion": "shifts GeO₄ groups"}, {"frequency_cm-1": 116, "symmetry": "B3g", "relative_intensity": null, "raman_active": true, "kinetic_energy": "Ca 40%, Ge 33%, O 27%"}, {"frequency_cm-1": 128, "symmetry": "B1g", "relative_intensity": null, "raman_active": true, "kinetic_energy": "Ge 59%, O 33%", "motion": "shifts GeO₄ groups"}, {"frequency_cm-1": 146, "symmetry": "B3u (∥ a)", "relative_intensity": 1, "raman_active": false, "kinetic_energy": "Ca 70%, O 23%"}, {"frequency_cm-1": 169, "symmetry": "B3g", "relative_intensity": null, "raman_active": true, "kinetic_energy": "Ca 54%, Ge 25%, O 21%"}, {"frequency_cm-1": 182, "symmetry": "B2g", "relative_intensity": null, "raman_active": true, "kinetic_energy": "O 100%", "motion": "turns GeO₄ groups"}, {"frequency_cm-1": 202, "symmetry": "B3u (∥ a)", "relative_intensity": 42, "raman_active": false, "kinetic_energy": "Ca 47%, O 40%"}, {"frequency_cm-1": 203, "symmetry": "B1u (∥ c)", "relative_intensity": 1, "raman_active": false, "kinetic_energy": "Ca 62%, Ge 23%, O 15%"}, {"frequency_cm-1": 205, "symmetry": "B1g", "relative_intensity": null, "raman_active": true, "kinetic_energy": "O 75%, Ca 20%", "motion": "turns GeO₄ groups"}, {"frequency_cm-1": 207, "symmetry": "B3g", "relative_intensity": null, "raman_active": true, "kinetic_energy": "Ca 71%, O 19%"}, {"frequency_cm-1": 208, "symmetry": "Ag", "relative_intensity": null, "raman_active": true, "kinetic_energy": "Ca 94%"}, {"frequency_cm-1": 219, "symmetry": "B2u (∥ b)", "relative_intensity": 34, "raman_active": false, "kinetic_energy": "Ca 47%, O 40%"}, {"frequency_cm-1": 227, "symmetry": "Au", "relative_intensity": null, "raman_active": false, "kinetic_energy": "Ca 99%"}, {"frequency_cm-1": 239, "symmetry": "B1u (∥ c)", "relative_intensity": 10, "raman_active": false, "kinetic_energy": "O 78%, Ca 17%", "motion": "turns GeO₄ groups"}, {"frequency_cm-1": 249, "symmetry": "B2g", "relative_intensity": null, "raman_active": true, "kinetic_energy": "Ca 60%, O 22%, Ge 18%"}, {"frequency_cm-1": 259, "symmetry": "B1g", "relative_intensity": null, "raman_active": true, "kinetic_energy": "Ca 91%"}, {"frequency_cm-1": 274, "symmetry": "B2u (∥ b)", "relative_intensity": 10, "raman_active": false, "kinetic_energy": "O 74%, Ca 16%", "motion": "turns GeO₄ groups"}, {"frequency_cm-1": 289, "symmetry": "Ag", "relative_intensity": null, "raman_active": true, "kinetic_energy": "O 97%", "motion": "bends GeO₄ groups"}, {"frequency_cm-1": 292, "symmetry": "B3u (∥ a)", "relative_intensity": 32, "raman_active": false, "kinetic_energy": "O 77%, Ca 22%"}, {"frequency_cm-1": 314, "symmetry": "B1u (∥ c)", "relative_intensity": 2, "raman_active": false, "kinetic_energy": "Ca 70%, Ge 17%"}, {"frequency_cm-1": 320, "symmetry": "B1g", "relative_intensity": null, "raman_active": true, "kinetic_energy": "Ca 76%, O 18%"}, {"frequency_cm-1": 326, "symmetry": "B3g", "relative_intensity": null, "raman_active": true, "kinetic_energy": "O 72%, Ca 28%", "motion": "turns GeO₄ groups"}, {"frequency_cm-1": 348, "symmetry": "Au", "relative_intensity": null, "raman_active": false, "kinetic_energy": "O 100%", "motion": "bends GeO₄ groups"}, {"frequency_cm-1": 355, "symmetry": "B3u (∥ a)", "relative_intensity": 15, "raman_active": false, "kinetic_energy": "O 51%, Ca 25%, Ge 24%", "motion": "bends GeO₄ groups"}, {"frequency_cm-1": 374, "symmetry": "B1u (∥ c)", "relative_intensity": 100, "raman_active": false, "kinetic_energy": "O 81%", "motion": "bends GeO₄ groups"}, {"frequency_cm-1": 390, "symmetry": "Ag", "relative_intensity": null, "raman_active": true, "kinetic_energy": "O 97%", "motion": "bends GeO₄ groups"}, {"frequency_cm-1": 395, "symmetry": "B3g", "relative_intensity": null, "raman_active": true, "kinetic_energy": "O 78%, Ge 15%", "motion": "bends GeO₄ groups"}, {"frequency_cm-1": 414, "symmetry": "B2u (∥ b)", "relative_intensity": 65, "raman_active": false, "kinetic_energy": "O 75%, Ge 24%", "motion": "bends GeO₄ groups"}, {"frequency_cm-1": 421, "symmetry": "B1g", "relative_intensity": null, "raman_active": true, "kinetic_energy": "O 86%", "motion": "bends GeO₄ groups"}, {"frequency_cm-1": 460, "symmetry": "B2g", "relative_intensity": null, "raman_active": true, "kinetic_energy": "O 76%, Ge 23%", "motion": "bends GeO₄ groups"}, {"frequency_cm-1": 465, "symmetry": "Au", "relative_intensity": null, "raman_active": false, "kinetic_energy": "O 99%", "motion": "bends GeO₄ groups"}, {"frequency_cm-1": 682, "symmetry": "B1u (∥ c)", "relative_intensity": 58, "raman_active": false, "kinetic_energy": "O 84%, Ge 15%", "motion": "stretches Ge–O antisymmetrically"}, {"frequency_cm-1": 694, "symmetry": "B3u (∥ a)", "relative_intensity": 73, "raman_active": false, "kinetic_energy": "O 80%, Ge 20%", "motion": "stretches Ge–O antisymmetrically"}, {"frequency_cm-1": 707, "symmetry": "B3g", "relative_intensity": null, "raman_active": true, "kinetic_energy": "O 83%, Ge 17%", "motion": "stretches Ge–O antisymmetrically"}, {"frequency_cm-1": 720, "symmetry": "B1g", "relative_intensity": null, "raman_active": true, "kinetic_energy": "O 84%, Ge 16%", "motion": "stretches Ge–O antisymmetrically"}, {"frequency_cm-1": 729, "symmetry": "B2u (∥ b)", "relative_intensity": 54, "raman_active": false, "kinetic_energy": "O 81%, Ge 19%", "motion": "stretches Ge–O antisymmetrically"}, {"frequency_cm-1": 750, "symmetry": "B2g", "relative_intensity": null, "raman_active": true, "kinetic_energy": "O 82%, Ge 18%", "motion": "stretches Ge–O antisymmetrically"}, {"frequency_cm-1": 754, "symmetry": "Au", "relative_intensity": null, "raman_active": false, "kinetic_energy": "O 100%", "motion": "stretches Ge–O symmetrically"}, {"frequency_cm-1": 764, "symmetry": "Ag", "relative_intensity": null, "raman_active": true, "kinetic_energy": "O 100%", "motion": "stretches Ge–O symmetrically"}]}, "structure": {"origin_choice": 2, "cell": {"a": 6.308, "b": 10.105, "c": 12.242}, "sites": [["Ca", "16f", 0.125, 0.4371, 0.125], ["Ge", "8a", 0.125, 0.125, 0.125], ["O", "32h", 0.0371, 0.2629, 0.447]], "relaxed_in": "r²SCAN", "starting_structure": "a calculated one from the Alexandria database"}, "ground_state": {"method": "r²SCAN", "program": "dft", "energy_above_hull_meV_per_atom": 26, "magnetic_order": "none"}, "notes_on_the_results": {"notes": ["The Born charges, as means over directions and each element's atoms, are 2.38 for Ca, 2.89 for Ge and −1.91 for O. A line's dipole needn't follow from the mean Born charges, since their principal values run from −2.35 to −1.51 for O.", "The remaining notes are on the crystal's structure and ground state.", "The crystal lies 26 meV per atom above another structure of this formula, a measured one (COD 2104154) in space group Pnma."]}, "run_times": {"this_property": ["r²SCAN DFPT Γ-point phonons, permittivity and Born charges with their ground state (14 atoms, 48 k-points, further k-points of its own for the field's response): 20 s on 16 vCPUs (AMD EPYC)."]}}